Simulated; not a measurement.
{"series": "The resistance that guests add to the Σ11 (332)[1-10] symmetric tilt boundary of Cu (fcc)", "what_changes": "the guest", "about": "These values are gathered from the members' own records, and the series may have further members that aren't given here. A pair of members is compared in the methods that have both. The methods disagree on it if two put it in opposite orders, each by more than any stated margin, and it's otherwise too close to tell if one is within that margin. Signs are counted likewise. A percentage is null where the mean size is within the margin. Agreement between methods doesn't show that they're right.", "quantities": [{"quantity": "the added specific resistance at 0.83 guests per nm², in fΩ m²", "methods_and_checks": [{"for": ["Ag", "Al", "C", "Cl", "F", "H", "Mg", "N", "Ni", "O", "P", "Ru", "S", "Si", "Ta", "Ti", "W", "Zn"], "about": "Landauer transmission from plane-wave DFT, in r²SCAN, PBEsol and LAK (the meta-GGA of Lebeda, Aschebrock and Kümmel), across one flat, ordered boundary that r²SCAN relaxed from potentials' proposals. The resistance leaves out the perfect crystals' ballistic one. We found no usable measurement of what a known amount of an impurity adds to a boundary's resistance. On elemental metals' clean boundaries this method missed its lab check, as in earlier studies, since real polycrystals resisted up to several times as much. The guests are an ordered array, relaxed from the lowest site that a dilute search found."}, {"for": ["Co"], "about": "The resistance leaves out the perfect crystals' ballistic one. We found no usable measurement of what a known amount of an impurity adds to a boundary's resistance. On elemental metals' clean boundaries this method missed its lab check, as in earlier studies, since real polycrystals resisted up to several times as much. The guests are an ordered array, relaxed from the lowest site that a dilute search found."}], "members": [{"member": "Ag", "note": "The clean boundary has 0.183 fΩ m² in r²SCAN. In r²SCAN and PBEsol and LAK this cell or the clean one lacks the second, refined self-consistent run, so their difference is less sure.", "r²SCAN": 0.003, "PBEsol": 0.003, "LAK": 0.002}, {"member": "Al", "note": "The clean boundary has 0.183 fΩ m² in r²SCAN. In r²SCAN and PBEsol and LAK this cell or the clean one lacks the second, refined self-consistent run, so their difference is less sure.", "r²SCAN": 0.001, "PBEsol": 0.0, "LAK": 0.002}, {"member": "C", "note": "The clean boundary has 0.183 fΩ m² in r²SCAN. In r²SCAN and PBEsol and LAK this cell or the clean one lacks the second, refined self-consistent run, so their difference is less sure.", "r²SCAN": 0.065, "PBEsol": 0.063, "LAK": 0.068}, {"member": "Cl", "note": "The clean boundary has 0.183 fΩ m² in r²SCAN. In r²SCAN and PBEsol and LAK this cell or the clean one lacks the second, refined self-consistent run, so their difference is less sure.", "r²SCAN": 0.091, "PBEsol": 0.088, "LAK": 0.092}, {"member": "Co", "PBEsol": 0.072, "LDA": 0.066}, {"member": "F", "note": "The clean boundary has 0.183 fΩ m² in r²SCAN. In r²SCAN and PBEsol and LAK this cell or the clean one lacks the second, refined self-consistent run, so their difference is less sure.", "r²SCAN": 0.09, "PBEsol": 0.088, "LAK": 0.092}, {"member": "H", "note": "The clean boundary has 0.183 fΩ m² in r²SCAN. In r²SCAN and PBEsol and LAK this cell or the clean one lacks the second, refined self-consistent run, so their difference is less sure.", "r²SCAN": 0.017, "PBEsol": 0.014, "LAK": 0.019}, {"member": "Mg", "note": "The clean boundary has 0.183 fΩ m² in r²SCAN. In r²SCAN and PBEsol and LAK this cell or the clean one lacks the second, refined self-consistent run, so their difference is less sure.", "r²SCAN": -0.003, "PBEsol": -0.004, "LAK": -0.004}, {"member": "N", "note": "The clean boundary has 0.183 fΩ m² in r²SCAN. In r²SCAN and PBEsol and LAK this cell or the clean one lacks the second, refined self-consistent run, so their difference is less sure.", "r²SCAN": 0.096, "PBEsol": 0.095, "LAK": 0.098}, {"member": "Ni", "note": "The clean boundary has 0.183 fΩ m² in r²SCAN. In r²SCAN the guest hardly binds to this boundary, if at all, so it wouldn't gather there. Its site lies 2.7 Å from the plane, inside a grain. In r²SCAN and PBEsol and LAK this cell or the clean one lacks the second, refined self-consistent run, so their difference is less sure.", "r²SCAN": 0.013, "PBEsol": 0.013, "LAK": 0.013}, {"member": "O", "note": "The clean boundary has 0.183 fΩ m² in r²SCAN. In r²SCAN and PBEsol and LAK this cell or the clean one lacks the second, refined self-consistent run, so their difference is less sure.", "r²SCAN": 0.084, "PBEsol": 0.084, "LAK": 0.086}, {"member": "P", "note": "The clean boundary has 0.183 fΩ m² in r²SCAN. In r²SCAN and PBEsol and LAK this cell or the clean one lacks the second, refined self-consistent run, so their difference is less sure.", "r²SCAN": 0.062, "PBEsol": 0.057, "LAK": 0.068}, {"member": "Ru", "note": "The clean boundary has 0.183 fΩ m² in r²SCAN. In r²SCAN and PBEsol and LAK this cell or the clean one lacks the second, refined self-consistent run, so their difference is less sure.", "r²SCAN": 0.106, "PBEsol": 0.106, "LAK": 0.105}, {"member": "S", "note": "The clean boundary has 0.183 fΩ m² in r²SCAN. In r²SCAN and PBEsol and LAK this cell or the clean one lacks the second, refined self-consistent run, so their difference is less sure.", "r²SCAN": 0.096, "PBEsol": 0.093, "LAK": 0.099}, {"member": "Si", "note": "The clean boundary has 0.183 fΩ m² in r²SCAN. In r²SCAN and PBEsol and LAK this cell or the clean one lacks the second, refined self-consistent run, so their difference is less sure.", "r²SCAN": 0.02, "PBEsol": 0.017, "LAK": 0.023}, {"member": "Ta", "note": "The clean boundary has 0.183 fΩ m² in r²SCAN. In r²SCAN and PBEsol and LAK this cell or the clean one lacks the second, refined self-consistent run, so their difference is less sure.", "r²SCAN": 0.152, "PBEsol": 0.151, "LAK": 0.149}, {"member": "Ti", "note": "The clean boundary has 0.183 fΩ m² in r²SCAN. In r²SCAN and PBEsol and LAK this cell or the clean one lacks the second, refined self-consistent run, so their difference is less sure.", "r²SCAN": 0.102, "PBEsol": 0.103, "LAK": 0.101}, {"member": "W", "note": "The clean boundary has 0.183 fΩ m² in r²SCAN. In r²SCAN and PBEsol and LAK this cell or the clean one lacks the second, refined self-consistent run, so their difference is less sure.", "r²SCAN": 0.218, "PBEsol": 0.22, "LAK": 0.216}, {"member": "Zn", "note": "The clean boundary has 0.183 fΩ m² in r²SCAN. In r²SCAN and PBEsol and LAK this cell or the clean one lacks the second, refined self-consistent run, so their difference is less sure.", "r²SCAN": -0.005, "PBEsol": -0.005, "LAK": -0.005}], "agreement": {"margin": 0.0055, "r²SCAN against PBEsol": {"on_each_member's_sign": {"agree": 14, "disagree": 0, "too_close_to_tell": 4}, "on_each_pair's_order": {"agree": 137, "disagree": 0, "too_close_to_tell": 16}, "mean_difference": 0.00122, "mean_absolute_difference_as_percent_of_the_mean_size": 2.3, "mean_absolute_difference_in_changes_between_members_as_percent_of_their_mean_size": 2.9}, "LAK against PBEsol": {"on_each_member's_sign": {"agree": 14, "disagree": 0, "too_close_to_tell": 4}, "on_each_pair's_order": {"agree": 136, "disagree": 0, "too_close_to_tell": 17}, "mean_difference": 0.00211, "mean_absolute_difference_as_percent_of_the_mean_size": 4.8, "mean_absolute_difference_in_changes_between_members_as_percent_of_their_mean_size": 6.3}}}, {"quantity": "the added specific resistance at 3.34 guests per nm², in fΩ m²", "methods_and_checks": [{"for": ["Ag", "Al", "C", "Cl", "F", "H", "Mg", "N", "Ni", "O", "P", "Ru", "S", "Si", "Ta", "Ti", "W", "Zn"], "about": "Landauer transmission from plane-wave DFT, in r²SCAN, PBEsol and LAK (the meta-GGA of Lebeda, Aschebrock and Kümmel), across one flat, ordered boundary that r²SCAN relaxed from potentials' proposals. The resistance leaves out the perfect crystals' ballistic one. We found no usable measurement of what a known amount of an impurity adds to a boundary's resistance. On elemental metals' clean boundaries this method missed its lab check, as in earlier studies, since real polycrystals resisted up to several times as much. The guests are an ordered array, relaxed from the lowest site that a dilute search found."}, {"for": ["Co", "Mn"], "about": "The resistance leaves out the perfect crystals' ballistic one. We found no usable measurement of what a known amount of an impurity adds to a boundary's resistance. On elemental metals' clean boundaries this method missed its lab check, as in earlier studies, since real polycrystals resisted up to several times as much. The guests are an ordered array, relaxed from the lowest site that a dilute search found."}], "members": [{"member": "Ag", "note": "The clean boundary has 0.183 fΩ m² in r²SCAN. In r²SCAN and PBEsol and LAK this cell or the clean one lacks the second, refined self-consistent run, so their difference is less sure.", "r²SCAN": 0.014, "PBEsol": 0.013, "LAK": 0.015}, {"member": "Al", "note": "The clean boundary has 0.183 fΩ m² in r²SCAN. In r²SCAN and PBEsol and LAK this cell or the clean one lacks the second, refined self-consistent run, so their difference is less sure.", "r²SCAN": 0.033, "PBEsol": 0.028, "LAK": 0.038}, {"member": "C", "note": "The clean boundary has 0.183 fΩ m² in r²SCAN. In r²SCAN and PBEsol and LAK this cell or the clean one lacks the second, refined self-consistent run, so their difference is less sure.", "r²SCAN": 0.188, "PBEsol": 0.182, "LAK": 0.198}, {"member": "Cl", "note": "The clean boundary has 0.183 fΩ m² in r²SCAN. From its start at the searched site the grains slid by 0.1 Å, and neighbours' distances changed by up to 1.2 Å. So the boundary has changed its form, and the added resistance includes that. In r²SCAN and PBEsol and LAK this cell or the clean one lacks the second, refined self-consistent run, so their difference is less sure.", "r²SCAN": 0.333, "PBEsol": 0.312, "LAK": 0.345}, {"member": "Co", "r²SCAN": 0.098, "PBEsol": 0.148, "LDA": 0.14}, {"member": "F", "note": "The clean boundary has 0.183 fΩ m² in r²SCAN. From its start at the searched site the grains slid by 0.7 Å, and neighbours' distances changed by up to 1.4 Å. So the boundary has changed its form, and the added resistance includes that. In r²SCAN and PBEsol and LAK this cell or the clean one lacks the second, refined self-consistent run, so their difference is less sure.", "r²SCAN": 0.318, "PBEsol": 0.309, "LAK": 0.323}, {"member": "H", "note": "The clean boundary has 0.183 fΩ m² in r²SCAN. In r²SCAN and PBEsol and LAK this cell or the clean one lacks the second, refined self-consistent run, so their difference is less sure.", "r²SCAN": 0.077, "PBEsol": 0.065, "LAK": 0.086}, {"member": "Mg", "note": "The clean boundary has 0.183 fΩ m² in r²SCAN. In r²SCAN and PBEsol and LAK this cell or the clean one lacks the second, refined self-consistent run, so their difference is less sure.", "r²SCAN": -0.002, "PBEsol": -0.005, "LAK": -0.001}, {"member": "Mn", "r²SCAN": 0.054, "PBEsol": 0.095, "LDA": 0.106}, {"member": "N", "note": "The clean boundary has 0.183 fΩ m² in r²SCAN. In r²SCAN and PBEsol and LAK this cell or the clean one lacks the second, refined self-consistent run, so their difference is less sure.", "r²SCAN": 0.295, "PBEsol": 0.288, "LAK": 0.299}, {"member": "Ni", "note": "The clean boundary has 0.183 fΩ m² in r²SCAN. In r²SCAN the guest hardly binds to this boundary, if at all, so it wouldn't gather there. Its site lies 2.7 Å from the plane, inside a grain. In r²SCAN and PBEsol and LAK this cell or the clean one lacks the second, refined self-consistent run, so their difference is less sure.", "r²SCAN": 0.037, "PBEsol": 0.038, "LAK": 0.037}, {"member": "O", "note": "The clean boundary has 0.183 fΩ m² in r²SCAN. In r²SCAN and PBEsol and LAK this cell or the clean one lacks the second, refined self-consistent run, so their difference is less sure.", "r²SCAN": 0.29, "PBEsol": 0.284, "LAK": 0.293}, {"member": "P", "note": "The clean boundary has 0.183 fΩ m² in r²SCAN. In r²SCAN and PBEsol and LAK this cell or the clean one lacks the second, refined self-consistent run, so their difference is less sure.", "r²SCAN": 0.192, "PBEsol": 0.174, "LAK": 0.211}, {"member": "Ru", "note": "The clean boundary has 0.183 fΩ m² in r²SCAN. In r²SCAN and PBEsol and LAK this cell or the clean one lacks the second, refined self-consistent run, so their difference is less sure.", "r²SCAN": 0.217, "PBEsol": 0.216, "LAK": 0.215}, {"member": "S", "note": "The clean boundary has 0.183 fΩ m² in r²SCAN. In r²SCAN and PBEsol and LAK this cell or the clean one lacks the second, refined self-consistent run, so their difference is less sure.", "r²SCAN": 0.28, "PBEsol": 0.263, "LAK": 0.294}, {"member": "Si", "note": "The clean boundary has 0.183 fΩ m² in r²SCAN. In r²SCAN and PBEsol and LAK this cell or the clean one lacks the second, refined self-consistent run, so their difference is less sure.", "r²SCAN": 0.091, "PBEsol": 0.079, "LAK": 0.103}, {"member": "Ta", "note": "The clean boundary has 0.183 fΩ m² in r²SCAN. In r²SCAN and PBEsol and LAK this cell or the clean one lacks the second, refined self-consistent run, so their difference is less sure.", "r²SCAN": 0.295, "PBEsol": 0.299, "LAK": 0.293}, {"member": "Ti", "note": "The clean boundary has 0.183 fΩ m² in r²SCAN. In r²SCAN and PBEsol and LAK this cell or the clean one lacks the second, refined self-consistent run, so their difference is less sure.", "r²SCAN": 0.231, "PBEsol": 0.235, "LAK": 0.232}, {"member": "W", "note": "The clean boundary has 0.183 fΩ m² in r²SCAN. In r²SCAN and PBEsol and LAK this cell or the clean one lacks the second, refined self-consistent run, so their difference is less sure.", "r²SCAN": 0.393, "PBEsol": 0.395, "LAK": 0.392}, {"member": "Zn", "note": "The clean boundary has 0.183 fΩ m² in r²SCAN. In r²SCAN and PBEsol and LAK this cell or the clean one lacks the second, refined self-consistent run, so their difference is less sure.", "r²SCAN": 0.004, "PBEsol": 0.003, "LAK": 0.005}], "agreement": {"margin": 0.0055, "PBEsol against r²SCAN": {"on_each_member's_sign": {"agree": 18, "disagree": 0, "too_close_to_tell": 2}, "on_each_pair's_order": {"agree": 182, "disagree": 2, "too_close_to_tell": 6}, "mean_difference": -0.00085, "mean_absolute_difference_as_percent_of_the_mean_size": 6.4, "mean_absolute_difference_in_changes_between_members_as_percent_of_their_mean_size": 11.2}, "LAK against r²SCAN": {"on_each_member's_sign": {"agree": 16, "disagree": 0, "too_close_to_tell": 2}, "on_each_pair's_order": {"agree": 144, "disagree": 0, "too_close_to_tell": 9}, "mean_difference": 0.00511, "mean_absolute_difference_as_percent_of_the_mean_size": 3.1, "mean_absolute_difference_in_changes_between_members_as_percent_of_their_mean_size": 4.6}, "LDA against r²SCAN": {"on_each_member's_sign": {"agree": 2, "disagree": 0}, "on_each_pair's_order": {"agree": 1, "disagree": 0}, "mean_difference": 0.047, "mean_absolute_difference_as_percent_of_the_mean_size": 61.8, "mean_absolute_difference_in_changes_between_members_as_percent_of_their_mean_size": 22.7}}}]}